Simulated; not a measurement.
{"formula": "C22H24N4NiO8", "space_group": "P-1", "property": "vacancy", "of": {"defect": "C vacancy", "site": ["C", "2i", 0.2441, 0.1805, 0.362], "charge": 0}, "method": {"name": "r²SCAN+rVV10 supercell, relaxed in a fixed cell", "program": "dft", "known_error": "In 25 pure metals the vacancy's energy was 0.3 eV from the measured one on average and up to 1.1 eV off, and five vacancies other than O's in compounds with a gap were 0.2 to 1.1 eV too low; no alloy or metallic compound was checked, and of magnetic compounds only two oxides, whose O vacancies were 0.3 and 0.9 eV too high."}, "notes": ["It is in a ferromagnetic supercell of 118 atoms that repeats every 9.3 Å.", "Only the neutral defect was calculated, though in a crystal with a gap a charged one may cost less.", "An element's sites are numbered in the order in which the structure lists them.", "The remaining notes are on the crystal's structure and ground state.", "Without a U, the gap in r²SCAN+rVV10 of a compound with moments on an open d shell can be several times too narrow.", "r²SCAN+rVV10 can choose the wrong magnetic order, or give one to a crystal that really has none."], "caution": "Some of these results are doubtful; see the notes after them.", "structure": {"cell": {"a": 7.281, "b": 8.832, "c": 9.171, "alpha": 78.99, "beta": 80, "gamma": 69.93}, "sites": [["N", "2i", 0.1453, 0.9513, 0.7916], ["N", "2i", 0.2946, 0.7902, 0.6168], ["H", "2i", 0.0438, 0.297, 0.7051], ["H", "2i", 0.0495, 0.5988, 0.0398], ["H", "2i", 0.1147, 0.4118, 0.44], ["H", "2i", 0.2305, 0.6936, 0.8441], ["H", "2i", 0.2154, 0.7088, 0.1018], ["H", "2i", 0.2352, 0.4378, 0.0428], ["H", "2i", 0.2717, 0.2355, 0.2478], ["H", "2i", 0.2797, 0.7284, 0.3464], ["H", "2i", 0.3692, 0.8007, 0.0687], ["H", "2i", 0.3711, 0.9352, 0.3101], ["H", "2i", 0.3866, 0.0507, 0.9081], ["H", "2i", 0.4596, 0.4744, 0.2444], ["Ni", "1a", 0, 0, 0], ["C", "2i", 0.1131, 0.218, 0.6204], ["C", "2i", 0.153, 0.2813, 0.4724], ["C", "2i", 0.1647, 0.0491, 0.6557], ["C", "2i", 0.2243, 0.8006, 0.763], ["C", "2i", 0.2441, 0.1805, 0.362], ["C", "2i", 0.2573, 0.949, 0.5436], ["C", "2i", 0.2994, 0.1621, 0.9579], ["C", "2i", 0.2994, 0.0123, 0.3956], ["C", "2i", 0.3785, 0.63, 0.4129], ["C", "2i", 0.3976, 0.6435, 0.5577], ["C", "2i", 0.481, 0.4864, 0.3551], ["O", "2i", 0.1197, 0.1815, 0.9985], ["O", "2i", 0.1618, 0.5339, 0.093], ["O", "2i", 0.2276, 0.8166, 0.1009], ["O", "2i", 0.3854, 0.2593, 0.9701]], "relaxed_in": "r²SCAN+rVV10", "starting_structure": "a measured one from the Crystallography Open Database"}, "values": {"formation_energy_with_its_atom_put_in_its_element_eV": 0.86, "element_as": "graphite (space group P6_3/mmc)", "change_of_net_moment_muB": 0.0}, "ground_state": {"method": "r²SCAN+rVV10", "program": "dft", "energy_above_hull_meV_per_atom": 154, "magnetic_order": "ferromagnetic", "kind_of_order_is_decided_in_this_method": false}, "notes_on_the_results": {"notes": ["Of the sites that DFT relaxed, the cheapest is C5.", "The atom was taken from C8, but on relaxing, a neighbour on C5 moves into its place.", "The crystal's gap in r²SCAN+rVV10 is 3.23 eV, and the vacancy leaves no level deep in it, and no free electrons or holes. Its filled levels lie up to about 0.1 eV above the valence band, so any electrons that it frees lie there or lower.", "A learned potential (PET-OMat) finds the crystal itself ready to distort, which may be its own error, so DFT started from the undistorted crystal. Other minima weren't looked for, and one may be lower. Also relaxed: C1, whose vacancy moves to a neighbouring C2 site, 0.06 eV higher; C4, 0.65 eV higher (its largest move is H's 1.27 Å and its shortest new contact is H–N at 1.03 Å); C10, 0.88 eV higher (its largest move is H's 2.73 Å and its shortest new contact is C–N at 1.48 Å); C6, 1.97 eV higher; C7, 2.48 eV higher; C3, 2.67 eV higher; C9, 2.94 eV higher; C2, 3.56 eV higher; a starting structure on C5, 3.64 eV higher; C11, 3.67 eV higher.", "The crystal lies above a mixture that has elemental C, so C's chemical potential in it may be above the element's, which would raise the energy by as much.", "The remaining notes are on the crystal's structure and ground state.", "Its volume ends 5% smaller than in the measured structure from which it began. The calculation leaves out thermal and zero-point expansion.", "The magnetic order is undecided, since the lowest states are too close to rank with confidence. The spins lie 7.3 Å or more apart and hardly couple, so they would be paramagnetic at all but the lowest temperatures."]}, "run_times": {"this_property": ["The learned potential PET-OMat, relaxations of a supercell with a vacancy (117 atoms, 11 defect positions): 4.4 min on 16 vCPUs (AMD EPYC).", "r²SCAN+rVV10 relaxation in a fixed cell, 12 runs (8 k-points, spin-polarised): from 86 s (118 atoms, 10 steps) to 4.7 min (117 atoms, 32 steps) on 16 vCPUs (AMD EPYC), summing to 32 min.", "r²SCAN+rVV10 single point, 4 runs (spin-polarised): from 15 s (59 atoms, 16 k-points) to 60 s (117 atoms, 18 k-points) on 16 vCPUs (AMD EPYC), summing to 2.6 min.", "Together these used 10 vCPU-hours.", "Its runs, timed or not, include those on the perfect crystal, but not any shared ones behind its element's energy."]}}